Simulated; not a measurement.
{"formula": "Li4UTi3S8", "space_group": "R-3m", "property": "effective masses", "method": {"name": "r²SCAN without spin–orbit coupling or phonons, as the bare bands' conductivity masses, averaged over each edge's carriers at 300 K", "program": "The DFT code and BoltzTraP2 26.3.1", "known_error": "Our tests don't cover masses that fail their checks, or that are from a gap under 0.1 eV."}, "notes": ["Carrier masses, by BoltzTraP2 on the DFT code's bands in r²SCAN without spin–orbit coupling, whose gap is 0.09 eV. They are averaged over the carriers in all of a band edge's valleys at 300 K, with one relaxation time. The figures in these notes are only a guide, and aren't given as values.", "Values are capped at 50 mₑ. A heavier mass is only rough, and the interpolation's noise can make it far too light.", "The calculated cell is nearly 8 copies of a smaller one. That folds the bands, so the next band can be the same one, brought from another wavevector.", "In reality an actinide's 5f bands are much changed by spin–orbit coupling and by correlation, which are left out, so the figures for any edge that is made of them are only a rough guide.", "The remaining notes are on the crystal's structure and ground state.", "A partly filled 5f shell has several states in r²SCAN, and a calculation can end in one that is up to 0.1 eV per atom above the lowest, with another gap and another ranking of the magnetic orders.", "The ground state's moments on uranium are the spins alone, without the orbital moments that spin–orbit coupling brings. The real moments on uranium, and their order, may be quite different, or they may vanish.", "r²SCAN puts the filled 5f levels of uranium too high and the empty ones too low, so the real gap may be much wider than r²SCAN's.", "r²SCAN can choose the wrong magnetic order, or give one to a crystal that really has none."], "caution": "Some of these results are doubtful; see the notes after them.", "values": {"electron_mass_mₑ": null, "hole_mass_mₑ": null}, "structure": {"cell": {"a": 7.261, "c": 18.402}, "sites": [["Li", "3a", 0, 0, 0], ["Li", "9e", 0.5, 0, 0], ["U", "3b", 0, 0, 0.5], ["Ti", "9d", 0.5, 0, 0.5], ["S", "6c", 0, 0, 0.2429], ["S", "18h", 0.1591, 0.8409, 0.0854]], "relaxed_in": "r²SCAN", "starting_structure": "a calculated one from the Alexandria database"}, "ground_state": {"method": "r²SCAN", "program": "dft", "energy_above_hull_meV_per_atom": 19, "magnetic_order": "antiferromagnetic", "kind_of_order_is_decided_in_this_method": false}, "notes_on_the_results": {"notes": ["Electrons: 1.31 mₑ in the ab plane and 75 along c, with a harmonic mean of 1.95. Their density-of-states mass, with all bands and valleys, is 6.60 mₑ. At the edge's own wavevector, the next band of its spin lies 0.25 eV higher. Among the states within 0.1 eV of the edge, that vertical distance falls to about 0.07 eV.", "Holes: 0.59 mₑ in the ab plane and 300 along c, with a harmonic mean of 0.88. Their density-of-states mass, with all bands and valleys, is 5.27 mₑ. At the edge's own wavevector, the next band of its spin lies 0.30 eV lower. Among the states within 0.1 eV of the edge, that vertical distance falls to zero.", "With a gap under 0.1 eV the masses are unsure, since a slight error in the levels could close it, or change a light mass greatly.", "The remaining notes are on the crystal's structure and ground state.", "The magnetic order is undecided, since the lowest states are too close to rank with confidence."]}, "run_times": {"this_property": ["r²SCAN single point with band energies, 7 runs (32 atoms, 512 k-points, spin-polarised): from 57 s (bands at 16 k-points) to 3.5 min (bands at 259 k-points) on 16 vCPUs, summing to 15 min.", "BoltzTraP2, band interpolation and Boltzmann transport (32 atoms, 20 bands, 631 irreducible k-points): 12 s on 4 vCPUs (Intel Xeon).", "Together these used 4.0 vCPU-hours."]}}